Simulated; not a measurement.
{"fragment": "Ru(dmbd)", "formula": "RuC6H10", "abbreviations": {"dmbd": "2,3-dimethylbutadiene, C6H10"}, "face": "Ru(0001)", "about": "Part of a network of reactions for the thermal atomic layer deposition of Ru on itself. The slab was cut from the crystal at rev-vdW-DF2's lattice (a = 2.711, c = 4.276 Å), and is 6.4 Å thick, with its lowest 50% of atoms held. In rev-vdW-DF2's tests of this slab with Cl, CO and an adatom, a finer k-mesh than the energies' moved an energy of adsorption by up to 0.01 eV (0.5%), a wider cell (where the site was the same) by 0.01 eV (0.6%), and more held layers by 0.07 eV (3.3%), where the percentages are of those energies' mean size.", "method": "Plane-wave PAW DFT. rev-vdW-DF2 made the structures and vibrations, from starts that learned potentials proposed, and r²SCAN+rVV10, optB88-vdW and RPBE are single points on those structures. optB88-vdW is close kin to rev-vdW-DF2, so their agreement shows little, and RPBE has no dispersion, so it binds large fragments too weakly. A star marks what is adsorbed. Each fragment is alone in its cell on a clean face, where a film that grows is crowded and rough. Energies are electronic, with no zero-point energy unless they say so. The slab is Ru64, with its lowest 32 atoms held, in a cell of 1.02 nm² by 25 Å, with a dipole correction. Its k-mesh is 2×2 shifted for structures and 3×3 shifted for energies, which are extrapolated from a Gaussian smearing of 0.2 eV. Each energy had a search for lower electronic states. rev-vdW-DF2's also tested for a magnet, and the other methods have spin only where it found one. Free molecules and solids were relaxed in rev-vdW-DF2 too, in cells and meshes of their own, and each method has one cutoff for them and the slab. Atoms count as bonded within 1.22 times the sum of their covalent radii plus 0.1 Å, and hollows of different stacking aren't told apart. Wavenumbers are with the slab held still, so by the reduced mass the stretch of a bond to one of its atoms is too low, by up to about half where that atom is much the lighter.", "search": "The learned potential PET-MAD relaxed 64 starts, which were made by docking it at random sites. It then tried 32 changes to the lowest. Another learned potential relaxed 96 more starts. DFT relaxed 5 of the proposed structures.", "known_errors": ["Against 9 binding energies of H, O and small molecules on Ru, Rh and Ir, derived from measurements, the mean absolute error was 0.33 eV (29% of the mean size) in rev-vdW-DF2, 0.49 (43%) in r²SCAN+rVV10, 0.33 (29%) in optB88-vdW and 0.29 (25%) in RPBE. In rev-vdW-DF2, all of them were too strong. RPBE's error is mostly that of NH₃ and two alkanes, which it binds too weakly or not at all. In rev-vdW-DF2, 7 differences between them of over 0.2 eV (0.61 on average) were 25% off, and 100% had the right sign. So rev-vdW-DF2 missed our pass mark (0.2 eV and 25%, with differences under 50% off and 85% right in sign). Trends between faces are barely tested. No measured case had a halogen, a precursor or a large ligand, or was on Mo or a compound.", "In all 26 whole reactions that were checked against tabulated enthalpies (of metal halides, carbonyls and RuO₄), all four methods put the way from the gaseous precursor to the film too far uphill, by a mean 1.6 to 1.9 eV a molecule (47% to 57% of the mean size). Their spread doesn't show this error, and how it's shared among the steps is unknown.", "A random 75 early fragments were searched again, about three times as hard and from another seed. In rev-vdW-DF2 that found a state over 0.1 eV lower (3% of a mean formation energy) in 6 of them, by at most 0.8 eV. The larger ones among them had had about 50 to 65 starts on PET-MAD, where later ones have 112."], "first_starts_that_became_something_else_on_PET-MAD": {"RuH(CH3C(CH2)C(CH2)CH2)*": 3, "RuH(CH3C(CH)C(CH)CH3)* + H*": 1, "Ru(CH3C(CH)C(CH2)CH3)* + H*": 1}, "formation_energy_eV": {"reaction": "Ru(solid) + 6 CH4(g) → Ru(dmbd)* + 7 H2(g)", "rev-vdW-DF2": 4.76, "r²SCAN+rVV10": 5.17, "optB88-vdW": 4.64, "RPBE": 6.44, "range": "1.80 eV, 34% of their mean size (0.53 eV without RPBE)", "signs": "agree"}, "in_rev-vdW-DF2": {"bonded": "Ru to 3 Ru", "bonds_to_the_slab_Å": {"Ru1–Ru(s)": [2.35, 2.54, 2.55]}, "own_bonds_Å": {"Ru1–C2": 2.19, "Ru1–C5": 2.23, "C2–C5": 1.43, "C5–C6": 1.51, "Ru1–C10": 2.23, "C5–C10": 1.44, "Ru1–C11": 2.19, "C10–C11": 1.43, "C10–C14": 1.51}, "bader_charge_e": 0.15, "bader_charges_e": {"Ru1": 0.27, "C2": -0.15, "C5": -0.07, "C6": 0.03, "C10": -0.07, "C11": -0.15, "C14": 0.03}, "work_function_eV": {"clean": 5.3, "with_it": 4.24}, "d_band_centre_of_the_bonded_atoms_when_clean_eV": -1.46, "largest_move_of_a_slab_atom_Å": 0.15, "wavenumbers_cm-1": "37 44 57 85 93 125 139 155 164 189 297 331 349 418 446 466 485 557 690 694 718 873 880 881 958 981 986 1002 1010 1170 1252 1325 1357 1363 1383 1413 1423 1440 1450 1458 1459 2930 2932 2995 2999 3022 3027 3030 3032 3114 3116", "poses_and_their_eV_above_it_on_the_structures_mesh": [["Ru to 3 Ru", 0.0], ["Ru to 3 Ru; C to 1 Ru; C to 3 Ru", 0.09], ["Ru to 3 Ru", 0.32]], "structure_Å": "Ru1 0.00 0.00 1.84; C2 -0.36 1.44 3.45; H3 0.68 1.64 3.75; H4 -0.96 2.34 3.31; C5 -1.02 0.23 3.81; C6 -2.52 0.23 3.99; H7 -2.76 0.12 5.06; H8 -3.01 -0.58 3.45; H9 -2.95 1.18 3.65; C10 -0.28 -1.00 3.82; C11 1.10 -0.99 3.46; H12 1.60 -1.95 3.32; H13 1.76 -0.17 3.74; C14 -0.99 -2.32 4.00; H15 -1.93 -2.38 3.44; H16 -0.35 -3.15 3.67; H17 -1.22 -2.47 5.07; Ru(s) 1.64 -0.75 0.04; Ru(s) 0.18 1.79 0.04; Ru(s) -1.30 -0.76 0.04"}, "run_times": ["a search for a fragment's poses with the learned potential PET-MAD (81 atoms): 263 s on 16 vCPUs (AMD EPYC).", "relaxations with a learned potential, and not DFT (81 atoms): 19 s on one shared H100.", "rev-vdW-DF2 relaxation of a slab, 6 runs (64 to 81 atoms): 29 to 259 s each on 16 vCPUs (AMD EPYC).", "rev-vdW-DF2 single point on a slab, with a search for lower electronic states, 4 runs (64 to 81 atoms): 18 to 319 s each on 16 vCPUs (AMD EPYC).", "r²SCAN+rVV10 single point on a slab, with a search for lower electronic states, 2 runs (64 to 81 atoms): 115 to 129 s each on 16 vCPUs (AMD EPYC).", "optB88-vdW single point on a slab, with a search for lower electronic states, 2 runs (64 to 81 atoms): 35 to 61 s each on 16 vCPUs (AMD EPYC).", "RPBE single point on a slab, with a search for lower electronic states, 2 runs (64 to 81 atoms): 31 to 35 s each on 16 vCPUs (AMD EPYC).", "rev-vdW-DF2 force constants of an adsorbate by finite differences in the DFT code, 3 runs (81 atoms): 442 to 547 s each on 16 vCPUs (AMD EPYC)."]}